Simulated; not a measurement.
{"material": "amorphous GaLaO₃ on monolayer WSe₂", "family": "amorphous insulators on monolayer channels", "design": {"channel": "WSe2", "host": "Ga", "guest": "La", "share": 0.5, "nitrogen": 0}, "what": "one periodic stack of amorphous GaLaO₃ and monolayer WSe₂, with two interfaces", "formula": "Ga25La25W12H8O79Se24", "method": "A stack is periodic, with one perfect trigonal prismatic sheet of 12 formula units between the two faces of a film of the insulator. The film was melted and quenched alone by the learned potential PET-MAD, with every mass set to 25 u, and four hydrogens on each face, which extra anions balance (two H₂O in an oxide). Restraints kept it within 21 Å, the anions apart, and each hydrogen on an anion near its face. That potential, with D3's dispersion, laid the sheet on the film and set the stack's height. Then r²SCAN+rVV10 relaxed its atoms for up to about eight steps at Γ, and r²SCAN at one other k-point lined up the sheet and the film's middle by the potentials at their atoms. The insulator's edges are medians over 6 cells of the glass alone, which PET-MAD quenched and r²SCAN relaxed. They are from PBE0 with 1/ε∞ of exact exchange, in one snapshot of PET-MAD's zero-point and 300 K vibrations. The sheet is cut from the 2H crystal, as r²SCAN+rVV10 relaxes that. Its edges are the free sheet's in HSE06, each moved as spin–orbit coupling moves r²SCAN's. The code is our DFT code, but for the crystal, the spin–orbit shifts and the glass's ε∞, which are VASP's.", "check_against_measurements": {"summary": "This method failed its check, against 20 barriers for holes by photoemission on MoS₂ and WS₂ of one or more layers. A change of insulator was 1.31 eV off (root mean square), where 0.5 was allowed and predicting no change gives 1.28. The values were 1.0 eV off, and the worst, one each of TiO₂ and ZnO, 2.5 eV. Three changes of channel on silica were 0.95 eV off, against 0.57. Six conduction edges by internal photoemission were from 0.4 eV too low to 1.4 eV too high. These figures are from before hydrogen was tethered to the anions in the melt. The channel's gap, which the barrier for electrons subtracts, is unchecked, as are the density, the permittivity and the bonds.", "properties": {}}, "caveats": ["The barriers rest on the dipoles of the film's faces, which the potential and the assumed amount of hydrogen set, and the standard errors leave that out. The potential feels no long-range field, and nothing keeps a film unpolarised. So a stack's barriers are for the film's middle, between faces whose own can differ by 2 eV. An insulator that is grown on a sheet may meet it quite differently, and its screening of the sheet's gap isn't included.", "A stack has a gap if r²SCAN gives it over 0.3 eV at its one k-point. The others are averaged in, and the mean is unsound if they are the majority.", "By our own rule, a cell is partly crystallised if its cations' strongest Bragg peak is over half a perfect crystal's. Glassy ones have 0.15 to 0.4 of it, and some lie between.", "The hybrid's gaps of these glasses can miss those of real films by about 2 eV either way. Silica's is 9.9 eV against a measured 8.9 (Afanas'ev and Stesmans, 2000).", "The quick quench leaves defects in some films, such as molecules of water, or silicon with under four anions."], "this_stack": {"electron_barrier_ev": 1.264, "hole_barrier_ev": 2.25, "r2scan_gap_at_one_k_point_ev": 2.253}, "mean_of_all_stacks": {"electron_barrier_ev": 1.962, "hole_barrier_ev": 1.552, "percent_with_a_gap": 100.0}, "partly_crystallised": false, "strongest_bragg_peak_of_the_cations": 0.205, "closest_pair_across_without_hydrogen": {"atoms": "Se–O", "angstrom": 3.09}, "hydrogens_on_no_anion": 0, "oxygens_with_two_or_more_hydrogens": 0, "quench_ps": 14.7, "structure_from_learned_potential": {"lattice_angstrom": [[11.424, 0.0, 0.0], [-5.712, 9.894, 0.0], [0.0, 0.0, 26.82]], "sites_fractional": [["W", 0.1753, 0.6751, 0.0617], ["Se", 0.8411, 0.341, 0.9991], ["Se", 0.8404, 0.3409, 0.1231], ["W", 0.3401, 0.0068, 0.0617], ["Se", 0.0092, 0.676, 0.0006], ["Se", 0.0076, 0.6753, 0.1229], ["W", 0.172, 0.173, 0.0614], ["Se", 0.8413, 0.8418, 0.9991], ["Se", 0.8395, 0.8406, 0.1235], ["W", 0.3403, 0.5087, 0.0613], ["Se", 0.0068, 0.174, 0.9992], ["Se", 0.007, 0.1741, 0.1236], ["W", 0.5063, 0.8404, 0.0615], ["Se", 0.1735, 0.5077, 0.9994], ["Se", 0.173, 0.5075, 0.123], ["W", 0.5095, 0.3418, 0.0608], ["Se", 0.1741, 0.0076, 0.9995], ["Se", 0.1739, 0.0082, 0.1237], ["W", 0.6747, 0.6744, 0.0608], ["Se", 0.3399, 0.3413, 0.0002], ["Se", 0.3411, 0.3404, 0.1221], ["W", 0.8412, 0.0079, 0.0616], ["Se", 0.5071, 0.6743, 0.9992], ["Se", 0.5076, 0.6737, 0.1231], ["W", 0.6745, 0.175, 0.0612], ["Se", 0.3401, 0.8404, 0.9996], ["Se", 0.3413, 0.8415, 0.124], ["W", 0.8406, 0.5075, 0.061], ["Se", 0.5071, 0.1726, 0.9994], ["Se", 0.5076, 0.1751, 0.1232], ["W", 0.007, 0.8424, 0.0617], ["Se", 0.6751, 0.508, 0.9985], ["Se", 0.6749, 0.5083, 0.1224], ["W", 0.007, 0.3403, 0.0613], ["Se", 0.6744, 0.0074, 0.9998], ["Se", 0.6728, 0.0075, 0.123], ["La", 0.0416, 0.6232, 0.8096], ["La", 0.185, 0.3905, 0.3115], ["O", 0.836, 0.7919, 0.5999], ["Ga", 0.7407, 0.3176, 0.6004], ["La", 0.3094, 0.2466, 0.7433], ["O", 0.3664, 0.0268, 0.2421], ["La", 0.3578, 0.4382, 0.489], ["La", 0.6773, 0.3237, 0.7448], ["O", 0.2782, 0.6218, 0.6457], ["Ga", 0.0793, 0.4403, 0.4354], ["O", 0.027, 0.7889, 0.5125], ["Ga", 0.5815, 0.4784, 0.6701], ["La", 0.6564, 0.0115, 0.6849], ["Ga", 0.4214, 0.6343, 0.6073], ["O", 0.0344, 0.8213, 0.6846], ["Ga", 0.6459, 0.8464, 0.4643], ["O", 0.0586, 0.0494, 0.4039], ["O", 0.1595, 0.5122, 0.7752], ["O", 0.5076, 0.9083, 0.8897], ["O", 0.8644, 0.4137, 0.5487], ["O", 0.5669, 0.8258, 0.2363], ["O", 0.1233, 0.1644, 0.2662], ["O", 0.2641, 0.7802, 0.5636], ["Ga", 0.2336, 0.1026, 0.3885], ["Ga", 0.4086, 0.6197, 0.3867], ["O", 0.0415, 0.0485, 0.7348], ["O", 0.2861, 0.4541, 0.2308], ["O", 0.5001, 0.2956, 0.6913], ["O", 0.8594, 0.1619, 0.74], ["O", 0.7153, 0.6047, 0.2952], ["O", 0.1317, 0.4123, 0.4966], ["Ga", 0.7368, 0.4686, 0.8665], ["O", 0.9444, 0.4451, 0.3357], ["O", 0.2664, 0.0038, 0.7383], ["O", 0.3342, 0.1327, 0.3315], ["La", 0.8203, 0.6107, 0.557], ["O", 0.4596, 0.0026, 0.6281], ["O", 0.5078, 0.5369, 0.4076], ["La", 0.5161, 0.6168, 0.2578], ["Ga", 0.7246, 0.8599, 0.5931], ["O", 0.4054, 0.8439, 0.7165], ["O", 0.6527, 0.4225, 0.6093], ["O", 0.233, 0.9379, 0.4], ["O", 0.4346, 0.6729, 0.8134], ["Ga", 0.3759, 0.7677, 0.8526], ["La", 0.0156, 0.3666, 0.7021], ["O", 0.9761, 0.5412, 0.7239], ["Ga", 0.8079, 0.2737, 0.3236], ["La", 0.22, 0.8984, 0.3021], ["La", 0.0141, 0.8323, 0.4311], ["O", 0.5577, 0.2054, 0.4399], ["O", 0.4807, 0.2751, 0.8018], ["O", 0.4792, 0.7671, 0.4302], ["O", 0.0131, 0.5606, 0.4347], ["O", 0.2968, 0.3732, 0.8251], ["O", 0.3099, 0.868, 0.8213], ["La", 0.2437, 0.8177, 0.6515], ["O", 0.934, 0.2081, 0.3128], ["O", 0.3626, 0.5907, 0.5449], ["O", 0.1, 0.3488, 0.6177], ["O", 0.2219, 0.6102, 0.873], ["O", 0.3829, 0.624, 0.3212], ["O", 0.1939, 0.9748, 0.5973], ["O", 0.3486, 0.0033, 0.5026], ["O", 0.7672, 0.2689, 0.6627], ["O", 0.6492, 0.8526, 0.5315], ["O", 0.0003, 0.8033, 0.2512], ["O", 0.9101, 0.595, 0.8874], ["La", 0.5588, 0.0033, 0.2608], ["Ga", 0.4147, 0.1808, 0.4808], ["O", 0.5605, 0.0944, 0.7724], ["O", 0.751, 0.518, 0.4056], ["O", 0.7935, 0.4998, 0.8002], ["Ga", 0.8709, 0.0147, 0.7597], ["O", 0.3814, 0.2315, 0.8939], ["La", 0.5239, 0.3535, 0.3623], ["La", 0.3914, 0.628, 0.726], ["Ga", 0.8762, 0.7627, 0.3026], ["O", 0.7234, 0.8671, 0.7305], ["La", 0.018, 0.9975, 0.6379], ["O", 0.977, 0.7821, 0.7896], ["Ga", 0.08, 0.9096, 0.7459], ["O", 0.8114, 0.0464, 0.227], ["O", 0.5274, 0.5314, 0.7324], ["O", 0.3916, 0.2735, 0.5313], ["O", 0.6116, 0.5285, 0.8612], ["Ga", 0.7057, 0.4591, 0.2563], ["La", 0.7251, 0.6814, 0.7802], ["La", 0.5008, 0.118, 0.8619], ["O", 0.7667, 0.8037, 0.4328], ["La", 0.766, 0.2693, 0.4777], ["La", 0.4761, 0.9782, 0.4005], ["Ga", 0.9417, 0.0725, 0.2721], ["La", 0.8607, 0.063, 0.3874], ["La", 0.4207, 0.1894, 0.6083], ["O", 0.2363, 0.3887, 0.7101], ["La", 0.1171, 0.5257, 0.5657], ["O", 0.8703, 0.919, 0.3141], ["Ga", 0.6769, 0.6116, 0.4374], ["O", 0.8418, 0.9303, 0.8215], ["O", 0.6396, 0.5627, 0.5015], ["Ga", 0.2616, 0.5108, 0.8281], ["La", 0.5, 0.9409, 0.5518], ["La", 0.3427, 0.2248, 0.243], ["O", 0.4396, 0.4873, 0.6309], ["O", 0.6834, 0.2962, 0.882], ["O", 0.7546, 0.5765, 0.6982], ["O", 0.2386, 0.1943, 0.6492], ["O", 0.6862, 0.0246, 0.4522], ["O", 0.926, 0.2733, 0.4219], ["O", 0.3427, 0.2434, 0.4302], ["O", 0.5467, 0.4152, 0.2261], ["O", 0.9755, 0.7273, 0.3519], ["Ga", 0.3886, 0.9534, 0.7616], ["Ga", 0.9166, 0.5521, 0.3777], ["Ga", 0.1929, 0.8849, 0.5405], ["O", 0.87, 0.5362, 0.2259], ["O", 0.6785, 0.1039, 0.3479], ["O", 0.2353, 0.4731, 0.4016], ["Ga", 0.4493, 0.3773, 0.8488], ["O", 0.406, 0.8947, 0.3247], ["O", 0.8192, 0.0235, 0.6251], ["Ga", 0.2518, 0.3598, 0.643], ["O", 0.5602, 0.7979, 0.6267], ["O", 0.6278, 0.1795, 0.5544], ["O", 0.3845, 0.3835, 0.3113], ["O", 0.9977, 0.6223, 0.6185], ["O", 0.6742, 0.3108, 0.2964], ["Ga", 0.9271, 0.6302, 0.6788], ["H", 0.8764, 0.4779, 0.2014], ["H", 0.7436, 0.9499, 0.2241], ["H", 0.9688, 0.7184, 0.2328], ["H", 0.2427, 0.4632, 0.2014], ["H", 0.5687, 0.8888, 0.9077], ["H", 0.3473, 0.2449, 0.925], ["H", 0.933, 0.6029, 0.9224], ["H", 0.9229, 0.9514, 0.8395]]}, "structure_after_r2scan": {"lattice_angstrom": [[11.424, 0.0, 0.0], [-5.712, 9.894, 0.0], [0.0, 0.0, 26.82]], "sites_fractional": [["W", 0.1813, 0.696, 0.0618], ["Se", 0.8472, 0.3607, 0.9994], ["Se", 0.8472, 0.361, 0.1241], ["W", 0.3477, 0.0279, 0.0623], ["Se", 0.015, 0.697, 0.0004], ["Se", 0.0137, 0.6945, 0.1242], ["W", 0.1799, 0.1944, 0.0619], ["Se", 0.8475, 0.8617, 0.9998], ["Se", 0.8457, 0.8606, 0.1247], ["W", 0.3469, 0.5282, 0.0614], ["Se", 0.0133, 0.1938, 0.9995], ["Se", 0.0135, 0.1944, 0.1245], ["W", 0.5134, 0.8609, 0.0616], ["Se", 0.1796, 0.5281, 0.9993], ["Se", 0.1792, 0.5281, 0.1231], ["W", 0.5154, 0.3616, 0.0616], ["Se", 0.1805, 0.0276, 0.0001], ["Se", 0.1811, 0.0286, 0.1248], ["W", 0.6806, 0.6938, 0.0615], ["Se", 0.3473, 0.3618, 0.9998], ["Se", 0.3482, 0.3614, 0.1236], ["W", 0.8467, 0.0278, 0.0622], ["Se", 0.5137, 0.6944, 0.9991], ["Se", 0.5136, 0.6938, 0.1237], ["W", 0.6809, 0.1942, 0.0619], ["Se", 0.3475, 0.862, 0.9992], ["Se", 0.3481, 0.8615, 0.1246], ["W", 0.8475, 0.5279, 0.0618], ["Se", 0.5149, 0.1934, 0.9999], ["Se", 0.5146, 0.1953, 0.1244], ["W", 0.0135, 0.8621, 0.0625], ["Se", 0.6813, 0.5276, 0.9989], ["Se", 0.6817, 0.528, 0.124], ["W", 0.0132, 0.3603, 0.0617], ["Se", 0.6808, 0.0279, 0.9995], ["Se", 0.6787, 0.0268, 0.1241], ["La", 0.061, 0.6248, 0.8129], ["La", 0.1821, 0.3986, 0.309], ["O", 0.8367, 0.7927, 0.6], ["Ga", 0.7338, 0.3115, 0.6044], ["La", 0.3078, 0.2378, 0.7443], ["O", 0.3675, 0.0314, 0.2435], ["La", 0.2914, 0.39, 0.4825], ["La", 0.6685, 0.3044, 0.7465], ["O", 0.2786, 0.6097, 0.6433], ["Ga", 0.0547, 0.4506, 0.4271], ["O", 0.0348, 0.7768, 0.5136], ["Ga", 0.5868, 0.4649, 0.6708], ["La", 0.6562, 0.0096, 0.6848], ["Ga", 0.4151, 0.617, 0.6014], ["O", 0.028, 0.8212, 0.6836], ["Ga", 0.6355, 0.8372, 0.4658], ["O", 0.0389, 0.0306, 0.4104], ["O", 0.1222, 0.4648, 0.7867], ["O", 0.5362, 0.8988, 0.8812], ["O", 0.8617, 0.4039, 0.5544], ["O", 0.5721, 0.8397, 0.2377], ["O", 0.1196, 0.1907, 0.258], ["O", 0.2695, 0.7725, 0.5646], ["Ga", 0.2101, 0.0819, 0.3898], ["Ga", 0.4021, 0.6141, 0.3914], ["O", 0.0389, 0.041, 0.7374], ["O", 0.2843, 0.4891, 0.2313], ["O", 0.4949, 0.2805, 0.6915], ["O", 0.8554, 0.1501, 0.7384], ["O", 0.7184, 0.6231, 0.2833], ["O", 0.0741, 0.3954, 0.4898], ["Ga", 0.7493, 0.4508, 0.8635], ["O", 0.9494, 0.4562, 0.3228], ["O", 0.2644, 0.9916, 0.7396], ["O", 0.2964, 0.1176, 0.3296], ["La", 0.8321, 0.61, 0.5614], ["O", 0.4595, 0.9969, 0.6302], ["O", 0.4876, 0.5226, 0.4201], ["La", 0.5159, 0.6283, 0.2572], ["Ga", 0.7149, 0.8468, 0.5929], ["O", 0.4076, 0.8342, 0.7165], ["O", 0.6466, 0.4167, 0.6102], ["O", 0.2239, 0.927, 0.402], ["O", 0.43, 0.6536, 0.8048], ["Ga", 0.3923, 0.7562, 0.849], ["La", 0.0219, 0.3708, 0.7091], ["O", 0.0477, 0.5942, 0.7225], ["Ga", 0.8179, 0.2773, 0.3384], ["La", 0.2161, 0.8915, 0.3019], ["La", 0.0014, 0.8014, 0.4325], ["O", 0.5535, 0.2047, 0.4415], ["O", 0.4794, 0.2574, 0.8023], ["O", 0.4698, 0.7664, 0.4319], ["O", 0.0095, 0.5849, 0.4204], ["O", 0.3042, 0.3593, 0.8265], ["O", 0.3119, 0.8511, 0.8221], ["La", 0.2421, 0.8051, 0.6537], ["O", 0.9406, 0.208, 0.321], ["O", 0.3351, 0.5427, 0.5432], ["O", 0.0919, 0.3379, 0.6222], ["O", 0.2449, 0.6038, 0.8743], ["O", 0.3942, 0.6278, 0.3258], ["O", 0.191, 0.9676, 0.5978], ["O", 0.353, 0.0003, 0.5046], ["O", 0.7645, 0.2674, 0.6668], ["O", 0.6231, 0.8154, 0.5328], ["O", 0.0066, 0.833, 0.2446], ["O", 0.9176, 0.5722, 0.8902], ["La", 0.5639, 0.0187, 0.2654], ["Ga", 0.4074, 0.1746, 0.4811], ["O", 0.5589, 0.0766, 0.7736], ["O", 0.7362, 0.5264, 0.3853], ["O", 0.8117, 0.4848, 0.7981], ["Ga", 0.8652, 0.0034, 0.7601], ["O", 0.3944, 0.2262, 0.8977], ["La", 0.5086, 0.3409, 0.3624], ["La", 0.425, 0.6353, 0.7171], ["Ga", 0.8769, 0.7774, 0.2955], ["O", 0.7199, 0.8535, 0.7296], ["La", 0.014, 0.9954, 0.6384], ["O", 0.9773, 0.7743, 0.7909], ["Ga", 0.0775, 0.9015, 0.7463], ["O", 0.8084, 0.0669, 0.2284], ["O", 0.5415, 0.5194, 0.7329], ["O", 0.3741, 0.2649, 0.53], ["O", 0.6256, 0.5133, 0.8579], ["Ga", 0.699, 0.4557, 0.2579], ["La", 0.7345, 0.6686, 0.7809], ["La", 0.502, 0.0999, 0.8625], ["O", 0.7493, 0.7943, 0.4298], ["La", 0.7599, 0.2694, 0.4822], ["La", 0.4705, 0.9727, 0.4036], ["Ga", 0.9416, 0.0887, 0.2714], ["La", 0.8498, 0.0439, 0.3872], ["La", 0.4113, 0.1809, 0.6076], ["O", 0.2423, 0.3926, 0.7139], ["La", 0.1067, 0.5116, 0.5689], ["O", 0.8721, 0.9319, 0.3117], ["Ga", 0.6736, 0.6028, 0.4328], ["O", 0.8287, 0.9215, 0.8229], ["O", 0.7231, 0.5573, 0.4892], ["Ga", 0.2634, 0.4936, 0.8266], ["La", 0.5025, 0.9398, 0.5541], ["La", 0.3339, 0.2203, 0.2431], ["O", 0.4387, 0.482, 0.6346], ["O", 0.6861, 0.2773, 0.8799], ["O", 0.7645, 0.554, 0.7003], ["O", 0.2331, 0.1908, 0.6509], ["O", 0.6855, 0.0205, 0.4584], ["O", 0.8886, 0.2945, 0.4075], ["O", 0.3251, 0.2245, 0.4299], ["O", 0.5411, 0.4055, 0.2261], ["O", 0.975, 0.7397, 0.3431], ["Ga", 0.3857, 0.9396, 0.7621], ["Ga", 0.9049, 0.5578, 0.3621], ["Ga", 0.1981, 0.8784, 0.5418], ["O", 0.8606, 0.5135, 0.226], ["O", 0.6744, 0.0965, 0.3495], ["O", 0.2183, 0.4713, 0.402], ["Ga", 0.4573, 0.3649, 0.8497], ["O", 0.4049, 0.8982, 0.3268], ["O", 0.8032, 0.0155, 0.621], ["Ga", 0.2499, 0.3589, 0.6462], ["O", 0.5506, 0.7768, 0.6274], ["O", 0.6188, 0.1788, 0.5574], ["O", 0.3792, 0.3825, 0.3111], ["O", 0.0053, 0.6169, 0.6205], ["O", 0.6692, 0.3193, 0.3062], ["Ga", 0.9399, 0.6304, 0.6821], ["H", 0.9108, 0.4807, 0.2444], ["H", 0.7409, 0.9696, 0.2246], ["H", 0.9773, 0.7584, 0.2214], ["H", 0.236, 0.4796, 0.2009], ["H", 0.6203, 0.8989, 0.8774], ["H", 0.3277, 0.2231, 0.9205], ["H", 0.9376, 0.5473, 0.922], ["H", 0.9065, 0.9516, 0.8443]]}, "definitions": "The barrier for holes is the channel's valence edge less the insulator's, and that for electrons is the insulator's conduction edge less the channel's. By our own rule, the glass's valence edge passes over one filled level for every 20 anions, which in oxides usually puts it 0.2 to 0.7 eV under the highest, and with nitrogen can put it further. Its conduction edge passes over up to as many empty levels that are spread over fewer than ten atoms.", "run_times": ["r²SCAN and HSE06 on the channel in our DFT code, 2 runs (3 to 12 atoms): 24 to 45 s each on 16 vCPUs (AMD EPYC, Intel Xeon).", "melt, quench and vibrations of the glass with PET-MAD, 6 runs (105 atoms): 1,977 to 2,139 s each on 4 vCPUs (AMD EPYC).", "r²SCAN relaxation of the glass in our DFT code, 6 runs (105 atoms): 121 to 1,697 s each on 16 vCPUs (AMD EPYC).", "levels of the glass in our DFT code, once with HSE06 and twice with dielectric-dependent PBE0, 6 runs (105 atoms): 342 to 593 s each on 16 vCPUs (AMD EPYC, Intel Xeon).", "melt and quench of the film with PET-MAD, 16 runs (137 atoms): 2,317 to 4,117 s each on 4 vCPUs (AMD EPYC).", "relaxation of the sheet on the film with PET-MAD and D3, 16 runs (173 atoms): 213 to 679 s each on 4 vCPUs (AMD EPYC, Intel Xeon).", "r²SCAN+rVV10 relaxation of the stack in our DFT code, 16 runs (173 atoms): 102 to 231 s each on 16 vCPUs (AMD EPYC, Intel Xeon)."]}